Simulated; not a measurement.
{"formula": "BiRu2O6", "space_group": "P-31m", "property": "surface energy and band edges", "of": {"face": "(1 0 -1 2)", "termination": "O, with Ru at 0.21 Å beneath it as cut"}, "method": {"name": "r²SCAN on a slab, with HSE06 for the band edges that are marked so", "program": "dft", "known_error": "Magnets with a gap are untested, and on ten faces of other crystals ionisation energies were on average 0.8 eV too low in r²SCAN and 0.4 eV off in HSE06, and up to 1.7 and 1.1 too low."}, "notes": ["Those differ slightly, which adds to the error of any difference between the runs, and can by itself fail a check.", "The slab was started in the crystal's magnetic order, and no other was tried at the face.", "The band edges are the crystal's own, and leave out the face's states in the gap.", "The moments are sizes, for each element's outermost atoms, however deep those lie. Each is within a sphere whose radius is about 0.4 of its atom's shortest bond, so a change in that bond at the face changes the value by that alone.", "The cut breaks 7.5 Bi–O (2.35 Å) and 7.5 Ru–O (1.97 Å) bonds per nm², for the two new faces together.", "The slab's atoms weren't shaken in DFT, so any distortion that orders the orbitals at the face may have been missed. In our tests with a U on six faces whose ions have a choice of orbitals, shaking lowered two surface energies, by 12 and 23%.", "The slab is bare and stoichiometric. A learned potential (PET-OMat) chose its cut and starting positions, from which r²SCAN relaxed it, with its middle held. A reconstruction may have been missed.", "The remaining notes are on the crystal's structure and ground state.", "The ground state's two gaps alone don't show whether spin–orbit coupling has inverted the bands.", "The magnetic orders were compared without spin–orbit coupling, which is strong on Ru, and can change which is lowest.", "r²SCAN can choose the wrong magnetic order, or give one to a crystal that really has none."], "caution": "Some of these results are doubtful; see the notes after them.", "values": {"surface_energy_J_per_m2": 0.89, "ionisation_energy_eV": 5.89, "electron_affinity_eV": 5.69, "ionisation_energy_hse06_eV": 6.37, "electron_affinity_hse06_eV": 5.74, "gap_at_face_eV": 0.06, "filled_surface_states_above_valence_top_eV": 0.14, "tensile_surface_stress_averaged_over_directions_N_per_m": 0.2, "outer_atoms_move_out_from_slab_middle_A": {"O": 0.03}, "moment_within_spheres_of_topmost_atoms_μB": {"Ru": 0.28}, "their_moment_within_spheres_in_the_crystal_μB": {"Ru": 1.29}}, "structure": {"cell": {"a": 5.198, "c": 4.924}, "sites": [["Bi", "1a", 0, 0, 0], ["Ru", "2d", "1/3", "2/3", 0.5], ["O", "6k", 0.3643, 0, 0.2838]], "relaxed_in": "r²SCAN", "starting_structure": "a calculated one from the Alexandria database", "slab": {"atoms": 144, "thickness_A": 17.3, "surface_cell": {"a": 5.2, "b": 20.52, "gamma": 90.0}}}, "ground_state": {"method": "r²SCAN", "program": "dft", "energy_above_hull_meV_per_atom": 28, "magnetic_order": "antiferromagnetic"}, "notes_on_the_results": {"notes": ["Relaxing moves O atoms by up to 1.4 Å, so the values are of a face that has rearranged, and may no longer end as it was cut.", "In HSE06 the crystal and the slab may have their open shells in different states, so its band edges are less sure.", "The surface stress isn't converged with thickness: a thinner slab gives 0.6 N/m.", "The values leave out spin–orbit coupling, which takes the crystal's gap from 0.20 to 0.12 eV, and can move both band edges. If it inverts the bands, the real face may have states that cross the gap.", "The remaining notes are on the crystal's structure and ground state.", "Without a U, the gap in r²SCAN of a compound with moments on an open d shell can be several times too narrow."]}, "run_times": {"this_property": ["The learned potential PET-OMat, first guess at the structure, which DFT may not use (18 atoms): 8 s on 4 vCPUs (AMD EPYC).", "The learned potential PET-OMat, screening and relaxations of candidate slabs, 4 runs: from 1.7 min (at most 96 atoms, 1 face) to 5.3 min (at most 200 atoms, 4 faces) on 16 vCPUs, summing to 14 min.", "r²SCAN single point, 3 runs (spin-polarised): from 25 s (18 atoms, 144 k-points) to 3.7 min (72 atoms, 8 k-points, cell with vacuum) on 4 vCPUs, summing to 5.6 min.", "r²SCAN single point (54 atoms, 121 k-points, spin-polarised, cell with vacuum): 7 s on one H100 GPU.", "r²SCAN single point, 10 runs (spin-polarised): from 39 s (36 atoms, 16 k-points, cell with vacuum) to 11 min (108 atoms, 55 k-points, cell with vacuum) on 16 vCPUs, summing to 47 min.", "r²SCAN single point (18 atoms, 847 k-points, spin-polarised): 25 s on 16 vCPUs (AMD EPYC).", "r²SCAN single point, 4 runs (spin-polarised): from 59 s (18 atoms, 198 k-points) to 2.8 min (36 atoms, 121 k-points, cell with vacuum) on 4 vCPUs (Intel Xeon 6975P-C), summing to 7.3 min.", "r²SCAN single point (72 atoms, 24 k-points, spin-polarised, cell with vacuum): 8 s on one H100 GPU.", "r²SCAN relaxation in a fixed cell (36 atoms, 25 k-points, spin-polarised, cell with vacuum, 7 steps): 6 s on one H100 GPU.", "r²SCAN relaxation in a fixed cell, 2 runs (spin-polarised, cell with vacuum): 41 s (36 atoms, 49 k-points, 3 steps) and 3.7 min (72 atoms, 15 k-points, 9 steps) on 16 vCPUs (AMD EPYC).", "r²SCAN relaxation in a fixed cell, 7 runs (spin-polarised, cell with vacuum): from 2.7 min (54 atoms, 49 k-points, 6 steps) to 15 min (144 atoms, 10 k-points, 8 steps) on 16 vCPUs (Intel Xeon), summing to 54 min.", "HSE06 single point with band energies (18 atoms, 48 k-points, bands at 6 k-points, spin-polarised): 59 s on 16 vCPUs (AMD EPYC).", "PBEsol+U single point, 3 runs (18 atoms, 12 k-points, spin-polarised): 9 to 27 s each on 4 vCPUs (AMD EPYC), summing to 52 s.", "PBEsol+U search for the lowest filling of the orbitals (18 atoms, 12 k-points, spin-polarised, light settings): 3.7 min on 4 vCPUs (AMD EPYC).", "PBEsol+U single point, 4 runs (18 atoms, 12 k-points, spin-polarised): 7 to 12 s each on 4 vCPUs (AMD EPYC), summing to 37 s.", "HSE06 single point with band energies, 3 runs (18 atoms, 48 k-points, spin-polarised): from 3.3 min (bands at 6 k-points) to 8.5 min (bands at 21 k-points) on 16 vCPUs, summing to 19 min.", "r²SCAN single point with band energies, 2 runs (18 atoms, bands at 1 k-point, spin-polarised): 12 s (48 k-points) and 13 s (108 k-points) on 4 vCPUs (Intel Xeon 6975P-C).", "r²SCAN single point with band energies, 2 runs (spin-polarised, cell with vacuum): 9.8 min (144 atoms, 12 k-points, bands at 14 k-points) and 15 min (108 atoms, 24 k-points, bands at 18 k-points) on 16 vCPUs (Intel Xeon).", "HSE06 single point, with its SCF unconverged, 2 runs (36 atoms, 16 k-points, spin-polarised, cell with vacuum): 5.3 to 14 min each on 16 vCPUs (Intel Xeon).", "HSE06 single point, 3 runs (spin-polarised, cell with vacuum): from 27 min to 33 min (both of those: 72 atoms, 8 k-points) on 16 vCPUs, summing to 89 min.", "Together these used 74 vCPU-hours and 20 s of an H100.", "These runs were for 4 cuts of its faces together."]}}